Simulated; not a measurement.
{"formula": "Hf3Ni2Pd2As4", "space_group": "Pm", "property": "Bader charges", "method": {"name": "r²SCAN, with Bader's analysis of the density", "program": "our DFT code", "known_error": "In our tests on over 100 crystals, our DFT code's and VASP's mean charges of an element differed by 0.01 e in the median, and by about 0.3 e at most, in perchlorates, where our DFT code's match a calculation with all the electrons."}, "notes": ["Sites are numbered by element in the order of the structure's list, and are given only where an element's atoms differ by 0.05 e or more.", "A Bader charge is not an oxidation state: in a salt it's usually smaller, and in an alloy it also counts how the atoms share the space.", "Our own script averages the atoms' charges, and gives any maximum of the density on a bond between two like atoms of a non-metal or metalloid to those atoms.", "Electrons between the atoms, as in an electride, count as an atom's unless the density has a maximum there.", "The values leave out spin–orbit coupling."], "values": {"mean_charges_e": {"Hf": 1.72, "Ni": -0.22, "Pd": -0.5, "As": -0.93}, "charges_of_unlike_sites_e": {"Hf1": 1.7, "Hf2": 1.69, "Hf3": 1.76, "Pd1": -0.41, "Pd2": -0.58, "As1": -0.84, "As2": -0.78, "As3": -0.92, "As4": -1.17}, "mean_basin_volumes_Å3": {"Hf": 13.6, "Ni": 12.6, "Pd": 18.3, "As": 20.8}}, "structure": {"cell": {"a": 6.55, "b": 3.842, "c": 7.382, "beta": 90.92}, "sites": [["Hf", "1a", 0, 0, 0], ["Hf", "1a", 0.4873, 0, 0.8708], ["Hf", "1b", 0.5595, 0.5, 0.4837], ["Ni", "1a", 0.4062, 0, 0.233], ["Ni", "1b", 0.6441, 0.5, 0.1214], ["Pd", "1a", 0.8822, 0, 0.6113], ["Pd", "1b", 0.1839, 0.5, 0.7413], ["As", "1a", 0.277, 0, 0.5336], ["As", "1a", 0.7791, 0, 0.2869], ["As", "1b", 0.2746, 0.5, 0.0872], ["As", "1b", 0.7726, 0.5, 0.8185]], "relaxed_in": "r²SCAN", "starting_structure": "a calculated one from the Open Quantum Materials Database"}, "ground_state": {"method": "r²SCAN", "program": "our DFT code", "energy_above_hull_meV_per_atom": 1, "magnetic_order": "none"}, "run_times": {"this_property": ["Our DFT code, r²SCAN single point with Bader charges (11 atoms, 480 k-points): 78 s on 16 vCPUs (Intel Xeon)."]}}